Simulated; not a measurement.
{"formula": "WSb2O6", "space_group": "P-1", "property": "point defect", "of": {"defect": "F on O's site", "site": ["O", "2i", 0.2659, 0.4031, 0.813]}, "method": {"name": "HSE06 supercell at one k-point, with the atoms held where r²SCAN left them after a search in PBEsol, and corrected for its size", "program": "VASP 6.6.1, with our DFT code for the band gap and the permittivities, and pydefect 0.10.1 for the correction"}, "notes": ["Charges from +1 to −1 were calculated, in a supercell of 72 atoms whose images lie 10.0 Å apart. There, at one mean-value k-point, away from Γ, VASP relaxed twelve defect structures with PBEsol, and then, with r²SCAN, the best at each charge that the defect held. A relaxation stops, often at its first step in the second functional, once it is predicted to gain under 4 meV more in the first or 8 meV in the second, and that gain is counted. One that runs out of steps may have up to 50 meV left. The size correction (after Kumagai and Oba) uses a static permittivity of 19 to 76 by axis. Of three sites it is on the one that is lowest at a charge of +1, by 0.13 and 0.17 eV in PBEsol. Its other charges were started only there, and on another site its levels may differ. Of the twelve sites that O has, only three were calculated.", "Only the nearest neighbours are listed, so longer bonds may be left out.", "In such a compound of W, HSE06's gap may be too wide as well as too narrow, and the levels' depths err with it.", "The remaining notes are on the crystal's structure and ground state.", "The gap in r²SCAN is typically 20 to 30% too narrow, by our tests."], "caution": "Some of these results are doubtful; see the notes after them.", "values": {"host_band_gap_eV": 2.44, "stable_charges": [1, 0], "further_charges_may_be_stable": true, "transition_levels": [{"charges": "+1/0", "above_valence_band_eV": null, "below_conduction_band_eV": null}]}, "structure": {"cell": {"a": 7.471, "b": 7.501, "c": 10.252, "alpha": 70.81, "beta": 71.17, "gamma": 83.31}, "sites": [["W", "2i", 0.2277, 0.2714, 0.0107], ["W", "2i", 0.2681, 0.7734, -0.0002], ["Sb", "2i", 0.0683, 0.1255, 0.671], ["Sb", "2i", 0.1279, 0.5683, 0.6682], ["Sb", "2i", 0.3787, 0.9235, 0.3335], ["Sb", "2i", 0.425, 0.374, 0.3319], ["O", "2i", 0.0246, 0.7439, 0.9432], ["O", "2i", 0.0895, 0.7337, 0.1866], ["O", "2i", 0.1241, 0.8023, 0.434], ["O", "2i", 0.1942, 0.3774, 0.5635], ["O", "2i", 0.2424, 0.0895, 0.1852], ["O", "2i", 0.2504, 0.4747, 0.0599], ["O", "2i", 0.2453, 0.0253, 0.9435], ["O", "2i", 0.2659, 0.4031, 0.813], ["O", "2i", 0.3079, 0.1173, 0.4354], ["O", "2i", 0.3833, 0.69, 0.5626], ["O", "2i", 0.4011, 0.7576, 0.8147], ["O", "2i", 0.4749, 0.7541, 0.0577]], "relaxed_in": "r²SCAN", "starting_structure": "a calculated one from the Materials Cloud three-dimensional crystals database, as copied in the data set Massive Atomic Diversity"}, "ground_state": {"method": "r²SCAN", "program": "our DFT code", "energy_above_hull_meV_per_atom": 0, "magnetic_order": "none"}, "notes_on_the_results": {"notes": ["VASP then ran HSE06 on two of the defect's structures and on the perfect cell, with the atoms held. Those are the states that were stable in r²SCAN or might become so, and the hybrid hasn't tested any other charge. The valence-band top is the perfect cell's highest level, moved by r²SCAN's step from its k-point to the true top, and the gap of 2.4 eV is HSE06's by our DFT code. These values leave out spin–orbit coupling, which narrows the ground state's gap by 0.02 eV.", "A carrier is widely spread in the hybrid. In so small a cell its exchange with itself and the size correction then make its level too deep, so that isn't settled.", "As the Fermi level rises through the gap, the defect's charge goes from +1 to 0. (+1/0) isn't settled, and came out 2.29 eV above the valence-band top and 0.15 eV below the conduction-band bottom. No negative state was found to be stable in the gap.", "Counting from the valence-band top, the study from r²SCAN's energies, in the same gap, has (+1/0) shallow, about 0.011 eV from the conduction-band bottom by a hydrogen-like model.", "At a charge of +1, it has 1 W at 2.06 Å and 1 Sb at 2.33 Å, where O had 1 W at 1.88 Å and 1 Sb at 2.07 Å. At a charge of 0, with one unpaired electron and 87% of the atoms' spin on eight W, it has 1 W at 2.07 Å and 1 Sb at 2.31 Å, where O had 1 W at 1.88 Å and 1 Sb at 2.07 Å.", "At a charge of 0 a carrier has a wide orbital, which in so small a cell gains up to 0.13 eV too much by exchange with itself, so it may be bound that much less.", "At a charge of −1 the extra electrons spread widely from each of the search's usual starting structures that settled in PBEsol, whose conduction band lies too low. So four distorted starting structures were relaxed again at a k-point where that band lies 0.60 eV higher. None gave a settled structure with those electrons localised in the gap. A DX centre isn't ruled out."], "on_the_method": {"known_error": "Twenty donors' levels were 0.13 eV from measured ones on average, but the eight deeper than 0.1 eV were 0.3 off and the worst 1.2."}}, "run_times": {"this_property": ["Our DFT code, r²SCAN single point (36 atoms, 18 k-points): 23 s on 4 vCPUs (Intel Xeon 6975P-C).", "Our DFT code, HSE06 single point (36 atoms, 18 k-points): 93 s on 32 vCPUs (AMD EPYC).", "Our DFT code, r²SCAN single point with band energies (36 atoms, 45 k-points, bands at 4 k-points): 56 s on 4 vCPUs (Intel Xeon 6975P-C).", "Our DFT code, r²SCAN DFPT Γ-point phonons, permittivity and Born charges with their ground state (36 atoms, 40 k-points, further k-points of its own for the field's response): 6.6 min on 16 vCPUs (AMD EPYC).", "Our DFT code, r²SCAN DFPT Γ-point phonons with their ground state (36 atoms, 140 k-points): 23 min on 16 vCPUs (AMD EPYC).", "pydefect, finite-size charge corrections, 13 runs: 2 to 3 s each on 4 vCPUs, summing to 30 s.", "Its runs, timed or not, include those on the perfect crystal, and the semilocal search for the defect's structures."]}}